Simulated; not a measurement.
{"formula": "KPrTe2", "space_group": "R-3m", "property": "electric field gradients and quadrupole couplings", "method": {"name": "r²SCAN+rVV10", "program": "our DFT code", "known_error": "In our tests on 74 crystals, 83 quadrupole couplings of various elements lay typically 10% from the measured ones, and within 25% four times in five, though small ones can be far off."}, "notes": ["The gradients are for atoms at rest. Vzz is the tensor's principal value of largest size. A coupling is the size of eQVzz/h, for the isotope's tabulated quadrupole moment Q (Stone, IAEA, INDC(NDS)-0833, 2021).", "Spin–orbit coupling is left out, which can move the gradients at and beside Te. In our tests it moved some heavy elements' by next to nothing, and Bi's in Bi₂Se₃ by over half.", "Any hyperfine field from the 4f moments of Pr is left out.", "The remaining notes are on the crystal's structure and ground state.", "Pr is calculated as trivalent, with its 4f electrons held in the core, so their moment and levels are left out. Its PAW file is pslibrary's, regenerated with an added f projector that was set by agreement with VASP.", "The gap in r²SCAN+rVV10 is typically 20 to 30% too narrow, by our tests.", "With spin–orbit coupling a gap in r²SCAN+rVV10 is usually too narrow, so it needn't be nearer the real one than the gap without.", "The ground state's values with spin–orbit coupling are our DFT code's without it, plus the changes that VASP finds in r²SCAN, since our DFT code can't add it with our PAW files that hold 4f electrons in the core."], "caution": "The crystal's structure or ground state is in some doubt; see the notes after the results.", "values": {"sites": {"K": {"Vzz_1e21_V_per_m2": -0.62, "asymmetry": 0.0, "Vzz_axis": "along c", "isotope": "39K", "quadrupole_coupling_size_MHz": 0.907, "highest_NQR_line_MHz": 0.454}, "Pr": {"Vzz_1e21_V_per_m2": null}, "Te": {"Vzz_1e21_V_per_m2": -0.039, "asymmetry": 0.0}}}, "structure": {"cell": {"a": 4.615, "c": 24.342}, "sites": [["K", "3a", 0, 0, 0], ["Pr", "3b", 0, 0, 0.5], ["Te", "6c", 0, 0, 0.2401]], "relaxed_in": "r²SCAN+rVV10", "starting_structure": "a measured one from the Crystallography Open Database"}, "ground_state": {"method": "r²SCAN+rVV10", "program": "our DFT code", "energy_above_hull_meV_per_atom": 0, "magnetic_order_without_4f_moments": "none"}, "notes_on_the_results": {"notes": ["In 10²¹ V/m², Vzz comes out as +0.42 (asymmetry 0.00) at Pr. That isn't given as a value, since the 4f electrons are frozen as a round shell, which leaves out their own gradient.", "The remaining notes are on the crystal's structure and ground state.", "Learned potentials relaxed some other structures of this formula and put them higher, and DFT didn't calculate them, so one may still be lower.", "The ground state's band edges weren't searched for again with spin–orbit coupling, so its gap with that may be too wide."]}, "run_times": {"this_property": ["Our DFT code, r²SCAN+rVV10 single point with electric field gradients (4 atoms, 256 k-points): 7 s on 4 vCPUs (AMD EPYC)."]}}